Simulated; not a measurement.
{"formula": "MgTi2O5", "space_group": "Cmcm", "property": "each d shell's own U and V, and the gap and moments with them", "method": {"name": "linear response for U and V in r²SCAN, starting from the crystal as relaxed in r²SCAN", "program": "dft", "settings": {"element": "Ti"}, "run_in": "r²SCAN+U+V", "as_run": ["The DFT code calculated U and V by linear response in r²SCAN, without spin and with no atom moved, and repeated that until they were self-consistent."], "by_quantity": ["band gap: r²SCAN with its own U and V"], "in_general": "U, the repulsion within a d shell, and V, that with the ligands' p shells, come from their occupations' response to shifted levels, self-consistently in r²SCAN, on the ground state's structure and magnetic order. A U belongs to its functional and orbitals, here the 2+ ions'. Gaps missed measured ones by 0.4 eV on average in chlorides, bromides and chalcogenides, and 1 in oxides. MnF₂'s is over 3 eV too narrow. The DFT code calculates the states, their responses and each U and V. Our own scripts take means, gaps and orbitals' shares from its outputs, and the middle of any V that it gives only as a range.", "caveats": ["U and V are calculated, but the orbitals on which they act were chosen here partly for giving gaps nearer to some measured ones, perhaps including this crystal's.", "Real samples have Mg and Ti partly exchanged. This is the fully ordered structure."]}, "notes": ["The DFT code calculated U and V by linear response in r²SCAN, without spin and with no atom moved, and repeated that until they were self-consistent."], "structure": {"cell": {"a": 3.728, "b": 9.724, "c": 10.015}, "sites": [["Mg", "4c", 0, 0.196, 0.25], ["Ti", "8f", 0, 0.1328, 0.5672], ["O", "4c", 0, 0.7833, 0.25], ["O", "8f", 0, 0.0465, 0.113], ["O", "8f", 0, 0.3137, 0.0623]], "relaxed_in": "r²SCAN", "starting_structure": "a calculated one from the Materials Project"}, "values": {"mean_U_by_linear_response_in_r²SCAN_in_eV": 5.92, "mean_V_to_the_ligands_by_linear_response_in_r²SCAN_in_eV": 1.27, "band_gap_by_r²SCAN+U+V_in_eV": 4.81, "band_gap_by_r²SCAN+U_with_its_own_U_and_no_V_in_eV": 4.35, "largest_moment_of_an_atom_by_r²SCAN+U+V_in_μB": 0}, "notes_on_the_results": {"notes": ["U: Ti 5.92 eV. V: Ti–O 1.30 eV at 1.80 Å and 1.05 eV at 2.19 Å, with 1.13 to 1.38 eV at lengths between.", "Raising the d levels of one Ti atom drives electrons out of its shell at 0.297 per eV with the potential held, and at 0.116 once the other electrons have responded. U is roughly the difference of those two rates' reciprocals.", "Occupations of the natural d orbitals, out of 1: Ti, 1.89 electrons, 0.28, 0.26, 0.16, 0.12 × 2 of each spin.", "Band gap: U and V give 4.81 eV, the same U alone gives 4.35 eV, and plain r²SCAN gives 3.27 eV.", "Within 0.3 eV of the k-mesh's band edges, the valence band is 97% O p, and the conduction band 97% Ti d and 3% O p. Here d is counted on the 2+ ions' orbitals."]}, "run_times": {"this_calculation": ["r²SCAN+U+V self-consistent Hubbard parameters by DFPT with ground states and bands (16 atoms, 18 k-points, 5-point q-mesh): 9.6 min on 16 vCPUs (Intel Xeon)."]}}